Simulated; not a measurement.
{"material": "Ba(110) on Hf-ended HfB₂(0001) (aluminium diboride structure)", "family": "metal films on borides", "design": {"metal": "Ba(110)", "substrate": "HfB2(0001):Hf"}, "interface": "Ba(110) on Hf-ended HfB₂(0001) (aluminium diboride structure)", "metal_structure": "bcc", "model": "A clean film on a clean face, at 0 K. It is strained to a common cell with at least six of its atoms to a layer, and never to a smaller one or a multiple of that, even where the two lattices match, so it usually meets the face at many different sites. The work of adhesion is the work to part them, or twice the metal's surface energy if that is less. The contact angle follows from it by the Young–Dupré equation.", "method": "r²SCAN+rVV10 with PAW at 450 eV, in the DFT code. The learned potential PET-MAD searched for the face's reconstruction and the film's placing, and DFT relaxed the lowest that it found, with the ceramic's lower half held and the film's outer layers rigid. There is no dipole correction. Each material's crystal and surface energy, and an insulator's band edges, were calculated once beforehand, and aren't among this design's timed runs.", "check_against_measurements": {"summary": "The work of adhesion was compared with published wetting, mostly read at second hand (Samsonov 1973, Passerone 2006 and 2007, and others). Nearly all is of liquid drops, whose works were divided by 0.78, the median ratio of the liquids' measured tensions to the calculated surface energies. On 18 pairs, changes were 1.21 J/m² off, against 1.36 for predicting none. All 18 were calculated to wet fully, though 13 were measured at over 90°, perhaps on oxidised faces. Each value is then twice the metal's surface energy, whatever the substrate. With one disputed pair, Cu on TiB₂, the method is no better than predicting no change. The height is unchecked. Those pairs are all on TiB₂, ZrB₂ and HfB₂, so the other borides are unchecked, as are films of Sb, Bi and compounds.", "properties": {"work of adhesion": {"bar": "missed, with an error in a change of 1.21 J/m² where at most 0.45 was allowed, and 55% of signs right where 80% were needed", "least_change_taken_as_resolved": "1.3 J/m²"}}}, "work_of_adhesion_J_per_m2": 0.8, "work_to_part_J_per_m2": 1.87, "work_to_part_before_sides_relax_J_per_m2": 1.9, "work_to_part_by_PET_MAD_J_per_m2": 1.88, "given_back_as_sides_relax_J_per_m2": {"film": 0.02, "ceramic": 0.01}, "contact_angle_degrees": 0, "metal_surface_energy_J_per_m2": 0.4, "ceramic_surface_energy_mean_of_both_faces_J_per_m2": 4.41, "first_layer_above_highest_ceramic_atom_angstrom": 3.17, "first_layer_to_nearest_ceramic_atom": {"Ba–Hf": {"least_angstrom": 3.25, "mean_angstrom": 3.44, "film_atoms": 6, "film_atoms_near_the_least": 6, "near_means_within_angstrom": 0.35}, "Ba–B": {"least_angstrom": 4.9, "mean_angstrom": 4.98, "film_atoms": 6, "film_atoms_near_the_least": 6, "near_means_within_angstrom": 0.35}}, "in_the_top_angstrom_of_a_cell_of_the_bare_face": "1 Hf", "area_angstrom2": 102.0, "film_principal_strains": [-0.0018, -0.0404], "angle_as_laid_between_film_shortest_in_plane_bond_and_face_shortest_repeat_degrees": 0.0, "k_mesh": [3, 2, 1], "structure_relaxed_by_PET_MAD": {"cell_angstrom": [[6.265, 5.425, 0.0], [-6.265, 10.851, 0.0], [0.0, 0.0, 33.55]], "elements": ["Hf", "Hf", "Hf", "Hf", "Hf", "Hf", "Hf", "Hf", "Hf", "Hf", "Hf", "Hf", "B", "B", "B", "B", "B", "B", "B", "B", "B", "B", "B", "B", "B", "B", "B", "B", "B", "B", "B", "B", "B", "B", "B", "B", "Hf", "Hf", "Hf", "Hf", "Hf", "Hf", "Hf", "Hf", "Hf", "Hf", "Hf", "Hf", "B", "B", "B", "B", "B", "B", "B", "B", "B", "B", "B", "B", "B", "B", "B", "B", "B", "B", "B", "B", "B", "B", "B", "B", "Hf", "Hf", "Hf", "Hf", "Hf", "Hf", "Hf", "Hf", "Hf", "Hf", "Hf", "Hf", "B", "B", "B", "B", "B", "B", "B", "B", "B", "B", "B", "B", "B", "B", "B", "B", "B", "B", "B", "B", "B", "B", "B", "B", "Ba", "Ba", "Ba", "Ba", "Ba", "Ba", "Ba", "Ba", "Ba", "Ba", "Ba", "Ba", "Ba", "Ba", "Ba", "Ba", "Ba", "Ba", "Ba", "Ba", "Ba", "Ba", "Ba", "Ba"], "positions_angstrom": [[-4.705, 8.145, 14.103], [-3.12, 10.848, 14.103], [-1.574, 13.575, 14.076], [-3.124, 5.416, 14.104], [-1.546, 8.138, 14.068], [0.014, 10.842, 14.072], [-1.573, 2.702, 14.091], [0.01, 5.444, 14.094], [1.578, 8.133, 13.988], [-6.284, 10.854, 14.065], [1.563, 2.725, 14.105], [3.12, 5.44, 14.0], [1.57, 11.761, 12.365], [-3.134, 9.044, 12.365], [-1.567, 11.758, 12.36], [3.14, 9.051, 12.343], [-1.568, 6.33, 12.358], [-0.003, 9.049, 12.334], [4.702, 6.335, 12.338], [-0.003, 3.62, 12.362], [1.56, 6.328, 12.328], [0.002, 14.469, 12.358], [-4.697, 11.758, 12.365], [3.128, 3.613, 12.346], [-3.134, 7.236, 12.364], [-1.568, 9.95, 12.357], [-0.0, 12.661, 12.36], [-1.563, 4.523, 12.361], [-0.006, 7.233, 12.336], [1.57, 9.956, 12.342], [0.002, 1.813, 12.358], [1.56, 4.518, 12.347], [3.137, 7.24, 12.328], [-4.698, 9.95, 12.365], [-3.137, 12.658, 12.367], [4.698, 4.519, 12.338], [-4.699, 8.141, 10.63], [-3.134, 10.853, 10.63], [-1.567, 13.562, 10.623], [-3.131, 5.432, 10.628], [-1.571, 8.141, 10.621], [-0.001, 10.857, 10.621], [-1.563, 2.718, 10.618], [-0.004, 5.425, 10.619], [1.565, 8.143, 10.616], [0.003, 0.002, 10.622], [1.565, 2.712, 10.629], [3.132, 5.424, 10.616], [1.566, 11.755, 8.891], [-3.132, 9.042, 8.891], [-1.566, 11.755, 8.891], [3.132, 9.042, 8.891], [-1.566, 6.33, 8.891], [-0.0, 9.042, 8.891], [4.698, 6.33, 8.891], [-0.0, 3.617, 8.891], [1.566, 6.33, 8.891], [-0.0, 14.468, 8.891], [-4.698, 11.755, 8.891], [3.132, 3.617, 8.891], [-3.132, 7.234, 8.891], [-1.566, 9.947, 8.891], [0.0, 12.659, 8.891], [-1.566, 4.521, 8.891], [0.0, 7.234, 8.891], [1.566, 9.947, 8.891], [0.0, 1.808, 8.891], [1.566, 4.521, 8.891], [3.132, 7.234, 8.891], [-4.698, 9.947, 8.891], [-3.132, 12.659, 8.891], [4.698, 4.521, 8.891], [-4.698, 8.138, 7.114], [-3.132, 10.851, 7.114], [-1.566, 13.563, 7.114], [-3.132, 5.425, 7.114], [-1.566, 8.138, 7.114], [-0.0, 10.851, 7.114], [-1.566, 2.713, 7.114], [-0.0, 5.425, 7.114], [1.566, 8.138, 7.114], [0.0, 0.0, 7.114], [1.566, 2.713, 7.114], [3.132, 5.425, 7.114], [1.567, 11.755, 5.5], [-3.132, 9.043, 5.5], [-1.566, 11.755, 5.5], [3.133, 9.043, 5.5], [-1.566, 6.33, 5.5], [0.001, 9.043, 5.5], [4.699, 6.33, 5.5], [0.001, 3.617, 5.5], [1.567, 6.33, 5.5], [0.001, 14.468, 5.5], [-4.698, 11.755, 5.5], [3.133, 3.617, 5.5], [-3.133, 7.233, 5.5], [-1.567, 9.946, 5.5], [-0.001, 12.659, 5.5], [-1.567, 4.521, 5.5], [-0.001, 7.233, 5.5], [1.566, 9.946, 5.5], [-0.001, 1.808, 5.5], [1.566, 4.521, 5.5], [3.132, 7.233, 5.5], [-4.699, 9.946, 5.5], [-3.133, 12.659, 5.5], [4.698, 4.521, 5.5], [-0.792, 20.303, 17.328], [1.279, 16.648, 17.306], [3.395, 13.12, 17.315], [3.444, 21.17, 17.247], [5.468, 17.566, 17.348], [1.264, 24.815, 17.231], [0.236, 22.567, 20.948], [2.314, 18.939, 20.946], [4.408, 15.317, 20.971], [-1.87, 18.008, 20.94], [0.23, 14.411, 20.957], [2.321, 10.786, 20.942], [-0.87, 20.306, 24.508], [1.219, 16.689, 24.508], [3.307, 13.072, 24.508], [3.307, 21.21, 24.508], [5.395, 17.593, 24.508], [1.219, 24.827, 24.508], [0.175, 22.566, 28.05], [2.263, 18.949, 28.05], [4.351, 15.332, 28.05], [-1.914, 18.045, 28.05], [0.175, 14.428, 28.05], [2.263, 10.811, 28.05]]}, "structure_relaxed_by_DFT": {"cell_angstrom": [[6.265, 5.425, 0.0], [-6.265, 10.851, 0.0], [0.0, 0.0, 33.55]], "elements": ["Hf", "Hf", "Hf", "Hf", "Hf", "Hf", "Hf", "Hf", "Hf", "Hf", "Hf", "Hf", "B", "B", "B", "B", "B", "B", "B", "B", "B", "B", "B", "B", "B", "B", "B", "B", "B", "B", "B", "B", "B", "B", "B", "B", "Hf", "Hf", "Hf", "Hf", "Hf", "Hf", "Hf", "Hf", "Hf", "Hf", "Hf", "Hf", "B", "B", "B", "B", "B", "B", "B", "B", "B", "B", "B", "B", "B", "B", "B", "B", "B", "B", "B", "B", "B", "B", "B", "B", "Hf", "Hf", "Hf", "Hf", "Hf", "Hf", "Hf", "Hf", "Hf", "Hf", "Hf", "Hf", "B", "B", "B", "B", "B", "B", "B", "B", "B", "B", "B", "B", "B", "B", "B", "B", "B", "B", "B", "B", "B", "B", "B", "B", "Ba", "Ba", "Ba", "Ba", "Ba", "Ba", "Ba", "Ba", "Ba", "Ba", "Ba", "Ba", "Ba", "Ba", "Ba", "Ba", "Ba", "Ba", "Ba", "Ba", "Ba", "Ba", "Ba", "Ba"], "positions_angstrom": [[-4.712, 8.142, 14.07], [-3.122, 10.844, 14.071], [-1.576, 13.57, 14.06], [-3.136, 5.419, 14.085], [-1.554, 8.139, 14.052], [0.01, 10.84, 14.054], [-1.572, 2.7, 14.064], [0.004, 5.436, 14.069], [1.578, 8.13, 14.002], [-6.282, 10.848, 14.048], [1.568, 2.716, 14.086], [3.118, 5.437, 14.01], [1.568, 11.757, 12.384], [-3.134, 9.04, 12.382], [-1.566, 11.755, 12.377], [3.137, 9.048, 12.372], [-1.569, 6.326, 12.384], [-0.002, 9.044, 12.363], [4.702, 6.33, 12.368], [-0.001, 3.616, 12.385], [1.562, 6.326, 12.356], [0.001, 14.466, 12.379], [-4.698, 11.755, 12.382], [3.131, 3.613, 12.371], [-3.134, 7.232, 12.382], [-1.569, 9.947, 12.379], [-0.002, 12.658, 12.377], [-1.566, 4.521, 12.384], [-0.005, 7.231, 12.367], [1.566, 9.95, 12.368], [0.002, 1.811, 12.383], [1.561, 4.515, 12.375], [3.135, 7.236, 12.356], [-4.699, 9.947, 12.382], [-3.136, 12.656, 12.386], [4.698, 4.518, 12.365], [-4.699, 8.138, 10.643], [-3.132, 10.85, 10.643], [-1.568, 13.562, 10.64], [-3.132, 5.427, 10.641], [-1.568, 8.138, 10.64], [0.0, 10.852, 10.639], [-1.564, 2.713, 10.637], [-0.003, 5.424, 10.638], [1.566, 8.139, 10.635], [0.001, -0.0, 10.64], [1.566, 2.711, 10.641], [3.132, 5.424, 10.635], [1.566, 11.755, 8.891], [-3.132, 9.042, 8.891], [-1.566, 11.755, 8.891], [3.132, 9.042, 8.891], [-1.566, 6.33, 8.891], [0.0, 9.042, 8.891], [4.698, 6.33, 8.891], [0.0, 3.617, 8.891], [1.566, 6.33, 8.891], [0.0, 14.468, 8.891], [-4.698, 11.755, 8.891], [3.132, 3.617, 8.891], [-3.132, 7.234, 8.891], [-1.566, 9.947, 8.891], [0.0, 12.659, 8.891], [-1.566, 4.521, 8.891], [0.0, 7.234, 8.891], [1.566, 9.947, 8.891], [0.0, 1.808, 8.891], [1.566, 4.521, 8.891], [3.132, 7.234, 8.891], [-4.698, 9.947, 8.891], [-3.132, 12.659, 8.891], [4.698, 4.521, 8.891], [-4.698, 8.138, 7.114], [-3.132, 10.851, 7.114], [-1.566, 13.563, 7.114], [-3.132, 5.425, 7.114], [-1.566, 8.138, 7.114], [0.0, 10.851, 7.114], [-1.566, 2.713, 7.114], [0.0, 5.425, 7.114], [1.566, 8.138, 7.114], [0.0, 0.0, 7.114], [1.566, 2.713, 7.114], [3.132, 5.425, 7.114], [1.567, 11.755, 5.5], [-3.132, 9.043, 5.5], [-1.566, 11.755, 5.5], [3.133, 9.043, 5.5], [-1.566, 6.33, 5.5], [0.001, 9.043, 5.5], [4.699, 6.33, 5.5], [0.001, 3.617, 5.5], [1.567, 6.33, 5.5], [0.001, 14.468, 5.5], [-4.698, 11.755, 5.5], [3.133, 3.617, 5.5], [-3.133, 7.233, 5.5], [-1.567, 9.946, 5.5], [-0.001, 12.659, 5.5], [-1.567, 4.521, 5.5], [-0.001, 7.233, 5.5], [1.566, 9.946, 5.5], [-0.001, 1.808, 5.5], [1.566, 4.521, 5.5], [3.132, 7.233, 5.5], [-4.699, 9.946, 5.5], [-3.133, 12.659, 5.5], [4.698, 4.521, 5.5], [-0.814, 20.306, 17.265], [1.283, 16.695, 17.256], [3.359, 13.076, 17.262], [3.42, 21.177, 17.228], [5.47, 17.539, 17.294], [1.276, 24.739, 17.218], [0.187, 22.572, 21.002], [2.288, 18.951, 20.957], [4.366, 15.326, 20.99], [-1.879, 18.018, 20.991], [0.217, 14.418, 20.974], [2.296, 10.785, 20.959], [-0.852, 20.304, 24.536], [1.236, 16.687, 24.536], [3.324, 13.07, 24.536], [3.324, 21.208, 24.536], [5.412, 17.591, 24.536], [1.236, 24.825, 24.536], [0.192, 22.564, 28.077], [2.28, 18.948, 28.077], [4.368, 15.331, 28.077], [-1.896, 18.043, 28.077], [0.192, 14.426, 28.077], [2.28, 10.81, 28.077]]}, "work_of_adhesion_is_capped": "The calculated work to part is larger than the metal's own work of cohesion, so the work of adhesion is the latter. The work to part is the interface's, and a margin of under about 0.1 J/m² doesn't settle which would break first.", "run_times": ["search of a film's placings with PET-MAD (132 atoms): 94 s on 16 vCPUs (Intel Xeon).", "r²SCAN+rVV10 relaxation of a slab, 5 runs (24 to 132 atoms): 30 to 710 s each on 16 vCPUs (AMD EPYC, Intel Xeon)."]}